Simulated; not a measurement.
{"fragment": "NH3", "formula": "H3N", "covered_by": "acac*, 3 in the cell, or 1.7 a nm²", "abbreviations": {"acac": "acetylacetonate, C5H7O2"}, "face": "Mo(110)", "about": "Part of a network of reactions for the thermal atomic layer deposition of Mo on itself. The slab was cut from the crystal at rev-vdW-DF2's lattice (a = 3.149 Å), and is 6.7 Å thick, with its lowest 50% of atoms held. In rev-vdW-DF2's tests of this slab with Cl, CO and an adatom, a finer k-mesh than the energies' moved an energy of adsorption by up to 0.03 eV (1.5%), a wider cell (where the site was the same) by 0.02 eV (0.8%), and more held layers by 0.02 eV (0.9%), where the percentages are of those energies' mean size. ", "method": "Plane-wave PAW DFT in our DFT code. rev-vdW-DF2 made the structures and vibrations, from starts that learned potentials proposed, and r²SCAN+rVV10, optB88-vdW and RPBE are single points on those structures. optB88-vdW is close kin to rev-vdW-DF2, so their agreement shows little. RPBE has no dispersion, so it binds large fragments too weakly, to the slab and to each other. A star marks what is adsorbed. Energies are electronic, with no zero-point energy unless they say so. PET-MAD ran with D3 dispersion. The slab is Mo100, with its lowest 50 atoms held, in a cell of 1.75 nm² by 25 Å, with a dipole correction. Its k-mesh is 2×2 shifted for structures and 3×3 for energies, which are extrapolated from a Gaussian smearing of 0.2 eV. Each energy had a search for lower electronic states. rev-vdW-DF2's also tested for a magnet, and the other methods have spin only where it found one. In a bond or a structure the slab's atoms are marked (s) and the layer's (l), and z is from the slab's highest atom under the layer alone. Atoms count as bonded within 1.22 times the sum of their covalent radii plus 0.1 Å, and hollows of different stacking aren't told apart. Wavenumbers are with the slab held still, so by the reduced mass the stretch of a bond to one of its atoms is too low, by up to about half where that atom is much the lighter. The layer is held still too, so the stretch of a heavy atom's bond to one of its light atoms can be several times too low. The layer's copies are spectators, and whatever the equation names is added to them. Every structure has that same count, which stay whole on the slab but are arranged anew, and its energy is taken against the layer alone, as its own search arranged it, which needn't be the lowest way. What is added can squeeze the spectators into the rest of a small cell, which can cost more than on a wide face at this coverage. Only a metal atom that is added, bare or in a complex, may bond to spectators, and not if one of its ligands is their like. Any other bond to one counts as another species, and so as another step. Whether such a layer would form, or last at a process's temperature, isn't tested here.", "the_layer_alone_in_rev-vdW-DF2": {"copies_by_their_bonds": {"C to 1 Mo (×2); C to 2 Mo; O to 2 Mo (×2)": 2, "C to 1 Mo (×3); O to 2 Mo; O to 3 Mo": 1}}, "known_errors": ["Against 9 binding energies of H, O and small molecules on Ru, Rh and Ir, derived from measurements, the mean absolute error was 0.33 eV (29% of the mean size) in rev-vdW-DF2, 0.49 (43%) in r²SCAN+rVV10, 0.33 (29%) in optB88-vdW and 0.29 (25%) in RPBE. In rev-vdW-DF2, all of them were too strong. RPBE's error is mostly that of NH₃ and two alkanes, which it binds too weakly or not at all. In rev-vdW-DF2, 7 differences between them of over 0.2 eV (0.61 on average) were 25% off, and 100% had the right sign. So rev-vdW-DF2 missed our pass mark (0.2 eV and 25%, with differences under 50% off and 85% right in sign). Trends between faces are barely tested. No measured case had a halogen, a precursor or a large ligand, or was on Mo or a compound.", "That check is of clean faces. Among spectators only two values were checked, water's binding among O on Ru and CO's barrier to burning among O on Rh (with 0.44 of a layer, against the measured 0.5), and the mean absolute error was 0.18 eV (20% of the mean size) in rev-vdW-DF2, 0.33 (37%) in r²SCAN+rVV10, 0.18 (21%) in optB88-vdW and 0.27 (30%) in RPBE. These are too few for a pass.", "A lower arrangement may exist. A fragment that is no step's reactant has seldom had such a start.", "Of 161 random states and tops on covered faces, a search twice as long from another seed found one lower by over 0.1 eV for 29 (18%), by 1.12 eV at most, and only a higher one for 25. It found one for 1 of the 2 that had none.", "In 14 random cases with no spin in the narrower cells, VASP's r²SCAN+rVV10 gave the saddles' heights over their two ends within 0.008 eV of this program's on average (1.0% of their mean size), and 0.04 eV at worst."], "search": "The learned potential PET-MAD relaxed 69 starts, and then 48 changes to the lowest. Another learned potential relaxed the lowest again. DFT relaxed 4 of the proposed structures.", "reaction": "NH3(g) → NH3*", "its_energy_eV": {"covered": {"rev-vdW-DF2": -0.99, "r²SCAN+rVV10": -1.12, "optB88-vdW": -0.93, "RPBE": -0.37, "range": "0.75 eV, 88% of their mean size (0.19 eV without RPBE)", "signs": "agree"}, "clean": {"rev-vdW-DF2": -1.12, "r²SCAN+rVV10": -1.21, "optB88-vdW": -1.12, "RPBE": -0.67}}, "rise_from_the_clean_face_eV": {"rev-vdW-DF2": 0.13, "r²SCAN+rVV10": 0.09, "optB88-vdW": 0.19, "RPBE": 0.29, "range": "0.20 eV, 114% of their mean size (0.10 eV without RPBE)", "signs": "agree"}, "in_rev-vdW-DF2": {"bonded": "N to 1 Mo", "bonded_on_the_clean_face": "N to 1 Mo", "bonds_to_the_slab_Å": {"N1–Mo(s)": [2.29]}, "own_bonds_Å": {"N1–H2": 1.03, "N1–H3": 1.02, "N1–H4": 1.02}, "bader_charge_e": 0.07, "bader_charges_e": {"N1": -1.09, "H2": 0.41, "H3": 0.38, "H4": 0.37}, "work_function_eV": {"the_layer_alone": 3.88, "with_it": 3.6}, "wavenumbers_cm-1": "109 137 214 326 546 593 1144 1575 1592 3272 3388 3433", "to_the_nearest_spectators_Å": ["H2–O(l) 2.20", "H4–H(l) 2.47", "H3–H(l) 4.69"], "structure_Å": "N1 0.00 0.00 2.27; H2 -0.68 0.75 2.47; H3 -0.37 -0.88 2.63; H4 0.87 0.21 2.77; Mo(s) 0.38 -0.21 0.02; O(l) -1.86 2.40 1.60; H(l) 2.57 1.97 2.43; H(l) -2.45 -5.03 3.34"}, "notes": ["Some of the clean face's values are from a cell of another width."], "run_times": ["a search for a fragment's layers with the learned potential PET-MAD (212 atoms): 4,289 s on 16 vCPUs (AMD EPYC).", "anneals by molecular dynamics, and relaxations with a learned potential, and not DFT (142 atoms): 137 s on one shared H100.", "relaxations with a learned potential, and not DFT, 2 runs (142 to 146 atoms): 2 s each on one shared H100.", "rev-vdW-DF2 relaxation of a slab in our DFT code, 9 runs (142 to 146 atoms): 249 to 521 s each on 16 vCPUs (AMD EPYC, Intel Xeon).", "a run of our DFT code that needed more memory, 2 runs (142 to 146 atoms): 266 to 415 s each on 16 vCPUs (AMD EPYC, Intel Xeon).", "rev-vdW-DF2 single point on a slab in our DFT code, with a search for lower electronic states, 2 runs (142 to 146 atoms): 374 to 404 s each on 32 vCPUs (AMD EPYC).", "a search for a fragment's poses with the learned potential PET-MAD (104 atoms): 131 s on 16 vCPUs (Intel Xeon).", "a search for a fragment's poses among spectators with the learned potential PET-MAD (146 atoms): 420 s on 16 vCPUs (AMD EPYC).", "rev-vdW-DF2 single point on a slab in our DFT code, with a search for lower electronic states, 2 runs (142 atoms): 791 to 836 s each on 16 vCPUs (AMD EPYC, Intel Xeon).", "r²SCAN+rVV10 single point on a slab in our DFT code, with a search for lower electronic states, 2 runs (142 to 146 atoms): 429 to 446 s each on 16 vCPUs (AMD EPYC, Intel Xeon).", "optB88-vdW single point on a slab in our DFT code, with a search for lower electronic states, 2 runs (142 to 146 atoms): 150 to 217 s each on 16 vCPUs (AMD EPYC).", "RPBE single point on a slab in our DFT code, with a search for lower electronic states, 2 runs (142 to 146 atoms): 93 to 248 s each on 16 vCPUs (AMD EPYC, Intel Xeon).", "rev-vdW-DF2 force constants of an adsorbate by finite differences in our DFT code (146 atoms): 1,425 s on 16 vCPUs (Intel Xeon)."]}